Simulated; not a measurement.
{"formula": "Ca2Ag2IrO6", "space_group": "C2/m", "property": "lattice thermal conductivity", "of": {"temperature_K": 600}, "method": {"name": "the phonons' Boltzmann equation by relaxation times, with three-phonon and isotope scattering but none by spins, and wave-like tunnelling between branches, on forces from r²SCAN", "program": "The DFT code and phono3py 4.13, with our own scripts for the force constants", "known_error": "In our tests near 300 K, some in PBEsol, crystals that were too anharmonic for this method or had imaginary modes came out at 0.3 to 4 times the measured value."}, "notes": ["The crystal is taken as perfectly ordered, and any mixing of its elements on one kind of site, as in a solid solution, would usually lower the conductivity, and greatly if their masses differ widely.", "The forces are those of the antiferromagnetic state that was calculated, at 0 K. Heat that the spins carry is left out, and so is their scattering of phonons. That scattering would lower the lattice's part, above all where the spins are disordered. In our test at 300 K, MnF₂, MnO and MnTe, and NiO and Fe₂O₃ with a U, came out at 0.7 to 1.4 times their measured conductivities, but Cr₂O₃ at 3.4 times.", "Wavevectors q are in the reciprocal axes of the conventional cell.", "The values leave out spin–orbit coupling.", "The remaining notes are on the crystal's structure and ground state.", "The magnetic orders were compared without spin–orbit coupling, which is strong on Ir, and can change which is lowest.", "r²SCAN can choose the wrong magnetic order, or give one to a crystal that really has none."], "caution": "Some of these results are doubtful; see the notes after them.", "structure": {"cell": {"a": 5.746, "b": 10.022, "c": 6.212, "beta": 95.69}, "sites": [["Ag", "4g", 0, 0.1476, 0], ["Ca", "4h", 0, 0.3352, 0.5], ["Ir", "2c", 0, 0, 0.5], ["O", "4i", 0.2952, 0, 0.6652], ["O", "8j", 0.121, 0.1441, 0.3259]], "relaxed_in": "r²SCAN", "starting_structure": "a calculated one from the Alexandria database"}, "values": {"conductivity_W_per_m_K": null}, "ground_state": {"method": "r²SCAN", "program": "dft", "energy_above_hull_meV_per_atom": 70, "magnetic_order": "antiferromagnetic"}, "notes_on_the_results": {"notes": ["The conductivity isn't settled, since the fitted force constants give imaginary phonons, among them one of 12i cm⁻¹ at q = (0, 1/3, 0) (in the Brillouin zone of C2/m), with 50% of its kinetic energy on Ag, 22% on Ir, 15% on Ca and 13% on O, so the crystal may be unstable at 0 K in this method, though the error from the fit or the k-points can be as large in a soft mode.", "With the imaginary modes simply left out, phono3py gives 3.1 W/(m K) at 600 K, as a mean over directions, with principal values from 2.0 to 4.8. That is by relaxation times and tunnelling, and without four-phonon scattering. It may be far off, and counts as no value. In our test in DFT, five real crystals with modes of up to 110i cm⁻¹ came out at 0.3 to 1.9 times their measured conductivities.", "Its harmonic spectrum, by frozen waves, leaves it unsettled whether any mode is imaginary. The lowest came out at 7i cm⁻¹ at q = (0, 1/4, 0).", "The remaining notes are on the crystal's structure and ground state.", "Without a U, the gap in r²SCAN of a compound with moments on an open d shell can be several times too narrow."]}, "run_times": {"this_property": ["Drawing of randomly displaced supercells: 2 s on 4 vCPUs (AMD EPYC).", "r²SCAN single point, 68 runs (spin-polarised): from 42 s (66 atoms, 18 k-points) to 9.7 min (110 atoms, 3×3×3 k-mesh) on 16 vCPUs, summing to 3.3 h.", "PBEsol+U single point, 12 runs (22 atoms, spin-polarised): from 16 s (18 k-points, light settings) to 52 s (30 k-points) on 4 vCPUs (Intel Xeon), summing to 6.7 min.", "PBEsol+U single point, 2 runs (22 atoms, spin-polarised): 14 s (144 k-points) and 17 s (135 k-points) on 16 vCPUs (AMD EPYC).", "PBEsol+U search for the lowest filling of the orbitals, 2 runs (22 atoms, 9 k-points, spin-polarised, light settings): 12 to 14 s each on 4 vCPUs (Intel Xeon).", "PBEsol+U relaxation (22 atoms, 60 k-points, spin-polarised, 6 steps): 15 s on 16 vCPUs (AMD EPYC).", "PBEsol+U single point with band energies, 2 runs (22 atoms, 135 k-points, spin-polarised): 13 s (bands at 5 k-points) and 38 s (bands at 112 k-points) on 16 vCPUs (AMD EPYC).", "phono3py, harmonic phonons, after a fit of force constants to given forces (11 atoms, 810 q-points): 63 s on 16 vCPUs (AMD EPYC).", "phono3py, phonon Boltzmann transport by relaxation times with three-phonon scattering, after a fit of force constants to given forces (11 atoms, 810 q-points): 4.0 min on 16 vCPUs (AMD EPYC).", "Together these used 55 vCPU-hours."]}}